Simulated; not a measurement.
{"formula": "HfCo", "space_group": "Pm-3m", "property": "relaxed structure and ground state", "method": {"name": "r²SCAN0", "program": "dft", "in_general": "The crystal is relaxed with density functional theory in a plane-wave PAW code, using r²SCAN0, a hybrid of r²SCAN with a quarter of exact exchange, with spin. DFT starts from a learned potential's guess (PET-MAD or PET-OMat) where that lies near the starting structure, and from the starting structure too where the guess goes far. A few collinear magnetic orders are tried wherever a moment survives, and the relaxation keeps the starting symmetry unless such an order lowers it. All this is at 0 K, for perfectly ordered crystals, without zero-point energy, spin–orbit coupling, a Hubbard U or long-range dispersion forces. Here r²SCAN relaxes each crystal first and searches its magnetic orders. r²SCAN0 then relaxes it again on a coarser k-mesh, and its energy is corrected to the usual mesh by the change that r²SCAN shows between the two. In HSE06, where we tested it, that leaves an error of about 2 meV per atom in an insulator, and up to 20 in a metal. Where both functionals give a crystal no moments and a gap of over 0.15 eV, and r²SCAN shows that the coarser mesh displaces its structure, that is corrected in the same way.", "caveats": ["In a magnetic alloy or element, r²SCAN0 has several states of the d orbitals, and one of lower symmetry may lie below this one. In our tests in HSE06 one did in four of eight such metals, by 0.04 to 0.21 eV per atom. Opposed spins can themselves lower the symmetry and reach such a state, so the difference between the two orders may be off by as much.", "The hcp Co that was compared keeps the crystal's symmetry. In our tests in HSE06, a state of its d orbitals with lower symmetry lay up to 0.11 eV per atom below that, though still above fcc Co."]}, "notes": ["In a magnetic alloy or element, r²SCAN0 has several states of the d orbitals, and one of lower symmetry may lie below this one. In our tests in HSE06 one did in four of eight such metals, by 0.04 to 0.21 eV per atom. Opposed spins can themselves lower the symmetry and reach such a state, so the difference between the two orders may be off by as much.", "r²SCAN0 began from r²SCAN's result, and ran on a coarser k-mesh. Its energy is corrected to the usual mesh by the change that r²SCAN shows between the two, which in a metal leaves it uncertain by 5 to 20 meV per atom.", "The hcp Co that was compared keeps the crystal's symmetry. In our tests in HSE06, a state of its d orbitals with lower symmetry lay up to 0.11 eV per atom below that, though still above fcc Co."], "values": {"volume_Å3_per_atom": 16.54, "density_g_per_cm3": 11.92, "formation_energy_eV_per_atom": -0.574, "band_gap_eV": 0.0, "magnetic_order": "ferromagnetic", "net_spin_moment_μB_per_formula_unit": 1.0, "largest_atomic_spin_moment_μB": 1.84}, "structure": {"cell": {"a": 3.21}, "sites": [["Hf", "1a", 0, 0, 0], ["Co", "1b", 0.5, 0.5, 0.5]], "relaxed_in": "r²SCAN0", "starting_structure": "a measured one from the Crystallography Open Database", "before_relaxation": {"space_group": "Pm-3m", "cell": {"a": 3.164}, "sites": [["Hf", "1a", 0, 0, 0], ["Co", "1b", 0.5, 0.5, 0.5]]}}, "measured": ["Measured at an unlisted temperature: a = 3.164 Å (Journal of the Less-Common Metals 64, 277, 1979; COD 1525530). The relaxed volume is 4.4% larger."], "notes_on_the_results": {"notes": ["Relaxed HfCo: space group Pm-3m, 2 atoms in the primitive cell, 16.54 Å³ per atom, 11.92 g/cm³", "Neighbours: Hf has 8 Co at 2.78 Å and 6 Hf at 3.21 Å. Co has 8 Hf at 2.78 Å and 6 Co at 3.21 Å.", "Formation energy: −0.574 eV per atom, from hcp Hf (space group P6_3/mmc) and hcp Co (space group P6_3/mmc, antiferromagnetic in the lowest state that our search found in r²SCAN0, unlike the real metal).", "Magnetism: ferromagnetic, with a net moment of 1.00 μB per formula unit (μ₀M = 0.352 T). The moments within atomic spheres, whose radii are about 0.4 of each atom's shortest bond and so grow with it, are Hf −0.35, Co 1.84 μB. The opposed moments on Hf are too small to count in the order's name, and over 0.5 μB they would make it ferrimagnetic. r²SCAN searched the magnetic orders from seven collinear starts, and its best with opposed spins was then relaxed in r²SCAN0 too. In r²SCAN0 that lies 72 meV per Co above parallel spins, give or take 40 on these k-meshes. In r²SCAN itself, the best order with opposed spins lies 34 meV per Co above parallel spins.", "r²SCAN had relaxed the crystal to 15.91 Å³ per atom.", "Band gap (r²SCAN0): none, so it is a metal."]}, "run_times": {"this_calculation": ["r²SCAN single point, 14 runs: from 3 s (2 atoms, 250 k-points, spin-polarised) to 82 s (8 atoms, 676 k-points, spin-polarised) on 4 vCPUs, summing to 5.8 min.", "r²SCAN relaxation, 2 runs (2 atoms, spin-polarised): 28 s (6,912 k-points, 4 steps) and 33 s (2,916 k-points, 5 steps) on 4 vCPUs (AMD EPYC).", "r²SCAN relaxation, 2 runs (spin-polarised, 7 steps): 61 s (8 atoms, 288 k-points) and 99 s (4 atoms, 3,150 k-points) on 16 vCPUs (AMD EPYC).", "r²SCAN0 single point, 4 runs (2 atoms, 12×12×12 k-mesh, spin-polarised): 96 s to 3.1 min each on 16 vCPUs (AMD EPYC), summing to 9.2 min.", "r²SCAN0 single point, 2 runs (8 atoms, 432 k-points, spin-polarised): 9.8 to 13 min each on 32 vCPUs (Intel Xeon).", "r²SCAN0 relaxation (2 atoms, 12×12×12 k-mesh, spin-polarised, 5 steps): 18 min on 16 vCPUs (AMD EPYC).", "r²SCAN0 relaxation (8 atoms, 432 k-points, spin-polarised, 7 steps): 30 min on 32 vCPUs (Intel Xeon).", "Together these used 37 vCPU-hours."]}}